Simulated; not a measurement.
{"formula": "K3Ca2OsO6", "space_group": "C2/m", "property": "band gap", "method": {"name": "HSE06, without phonons or spin–orbit coupling", "program": "dft", "known_error": "In our one test on a magnet of a 4d or 5d metal HSE06's gap was about 2 eV wider than the measured one, and in 44 magnetic insulators of 3d metals it missed by 0.7 eV on average."}, "notes": ["Whether the gap is direct is judged in the zone of the magnetic cell, which is twice as large as the crystal's primitive cell and folds its bands.", "Excitations within a partly filled d shell can absorb light far below this gap.", "Spin–orbit coupling, which is left out, may change this gap.", "The remaining notes are on the crystal's structure and ground state.", "The magnetic orders were compared without spin–orbit coupling, which is strong on Os, and can change which is lowest.", "r²SCAN can choose the wrong magnetic order, or give one to a crystal that really has none."], "structure": {"cell": {"a": 5.797, "b": 10.031, "c": 6.369, "beta": 107.77}, "sites": [["K", "2a", 0, 0, 0], ["K", "4g", 0, 0.331, 0], ["Ca", "4h", 0, 0.1665, 0.5], ["Os", "2d", 0, 0.5, 0.5], ["O", "4i", 0.2734, 0, 0.685], ["O", "8j", 0.2064, 0.3553, 0.6843]], "relaxed_in": "r²SCAN", "starting_structure": "a calculated one from the Alexandria database"}, "values": {"band_gap_eV": 2.98, "gap_type": "indirect, but nearly direct", "least_direct_gap_eV": 3.0, "band_gap_with_spin_orbit_eV": null}, "ground_state": {"method": "r²SCAN", "program": "dft", "energy_above_hull_meV_per_atom": 0, "band_gap_eV": 1.7, "band_gap_with_spin_orbit_eV": 1.48, "magnetic_order": "antiferromagnetic"}, "notes_on_the_results": {"notes": ["HSE06 with spin–orbit coupling isn't set up here for magnets. The change that the coupling makes in r²SCAN would leave a gap of 2.75 eV, but what it does to this partly filled shell there needn't hold in HSE06."]}, "run_times": {"this_property": ["HSE06 single point with band energies (24 atoms, 24 k-points, bands at 4 k-points, spin-polarised): 2.8 min on 16 vCPUs (Intel Xeon)."]}}